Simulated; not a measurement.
{"formula": "Cs2MnP4O12", "space_group": "P2_1/c", "property": "electric field gradients and quadrupole couplings", "method": {"name": "r²SCAN+U (U = 1.7 eV on Mn)", "program": "dft", "known_error": "In our tests on 74 crystals, none a known magnet or with a U, 83 quadrupole couplings lay typically 10% from the measured ones, but small ones can be far off, and in four salts with nearly degenerate d orbitals Fe's Mössbauer splittings were mostly 1.6 to 3 times too large."}, "notes": ["The gradients are for atoms at rest. Vzz is the tensor's principal value of largest size. A coupling is the size of eQVzz/h, for the isotope's tabulated quadrupole moment Q (Stone, IAEA, INDC(NDS)-0833, 2021). A site's number counts its element's sites in the structure's order.", "The gradients are those of the magnetic state, whose order, uneven filling of the orbitals or slight distortion can give a site a gradient or an asymmetry that the structure's symmetry forbids. Where it makes a site's atoms differ, the largest is given. An NQR line leaves out the hyperfine field of that order, which would split it.", "The remaining notes are on the crystal's structure and ground state.", "In our tests on oxides of divalent Mn or Ni, the gap in r²SCAN with a U was mostly too narrow, by up to 1.8 eV.", "r²SCAN+U can choose the wrong magnetic order, or give one to a crystal that really has none."], "caution": "Some of these results are doubtful; see the notes after them.", "structure": {"cell": {"a": 7.996, "b": 13.307, "c": 12.618, "beta": 116.21}, "sites": [["Cs", "4e", 0.0606, 0.1216, 0.1353], ["Cs", "4e", 0.429, 0.1254, 0.8431], ["Mn", "4e", 0.2465, 0.1448, 0.4865], ["P", "4e", 0.0831, 0.5922, 0.9132], ["P", "4e", 0.1088, 0.6876, 0.7034], ["P", "4e", 0.4273, 0.6738, 0.331], ["P", "4e", 0.4466, 0.574, 0.1215], ["O", "4e", 0.0596, 0.2461, 0.3466], ["O", "4e", 0.0867, 0.0155, 0.3828], ["O", "4e", 0.0931, 0.1366, 0.5938], ["O", "4e", 0.1149, 0.5977, 0.6364], ["O", "4e", 0.1536, 0.6619, 0.8378], ["O", "4e", 0.2413, 0.6171, 0.0427], ["O", "4e", 0.2932, 0.7482, 0.229], ["O", "4e", 0.3339, 0.6231, 0.3946], ["O", "4e", 0.392, 0.2274, 0.1004], ["O", "4e", 0.4147, 0.1429, 0.3899], ["O", "4e", 0.4525, 0.0362, 0.6046], ["O", "4e", 0.4623, 0.5885, 0.2519]], "relaxed_in": "r²SCAN+U (U = 1.7 eV on Mn)", "starting_structure": "a measured one from the Crystallography Open Database"}, "values": {"sites": {"Cs1": {"Vzz_1e21_V_per_m2": 2.21, "asymmetry": 0.35, "isotope": "133Cs", "quadrupole_coupling_size_MHz": 0.184, "highest_NQR_line_MHz": 0.039}, "Cs2": {"Vzz_1e21_V_per_m2": -7.65, "asymmetry": 0.85, "isotope": "133Cs", "quadrupole_coupling_size_MHz": 0.635, "highest_NQR_line_MHz": 0.125}, "Mn": {"Vzz_1e21_V_per_m2": 0.64, "asymmetry": 0.75, "Vzz_axis": "at 86° to its shortest bond (to O)", "isotope": "55Mn", "quadrupole_coupling_size_MHz": 5.12, "highest_NQR_line_MHz": 1.41}, "P1": {"Vzz_1e21_V_per_m2": -7.67, "asymmetry": 0.48}, "P2": {"Vzz_1e21_V_per_m2": -8.15, "asymmetry": 0.57}, "P3": {"Vzz_1e21_V_per_m2": -7.99, "asymmetry": 0.6}, "P4": {"Vzz_1e21_V_per_m2": -7.9, "asymmetry": 0.48}, "O1": {"Vzz_1e21_V_per_m2": 9.0, "asymmetry": 0.21, "isotope": "17O", "quadrupole_coupling_size_MHz": 5.57, "highest_NQR_line_MHz": 1.66}, "O2": {"Vzz_1e21_V_per_m2": 8.42, "asymmetry": 0.32, "isotope": "17O", "quadrupole_coupling_size_MHz": 5.21, "highest_NQR_line_MHz": 1.53}, "O3": {"Vzz_1e21_V_per_m2": 8.79, "asymmetry": 0.21, "isotope": "17O", "quadrupole_coupling_size_MHz": 5.44, "highest_NQR_line_MHz": 1.62}, "O4": {"Vzz_1e21_V_per_m2": 7.59, "asymmetry": 0.29, "isotope": "17O", "quadrupole_coupling_size_MHz": 4.7, "highest_NQR_line_MHz": 1.39}, "O5": {"Vzz_1e21_V_per_m2": 14.1, "asymmetry": 0.4, "isotope": "17O", "quadrupole_coupling_size_MHz": 8.75, "highest_NQR_line_MHz": 2.55}, "O6": {"Vzz_1e21_V_per_m2": 13.6, "asymmetry": 0.39, "isotope": "17O", "quadrupole_coupling_size_MHz": 8.42, "highest_NQR_line_MHz": 2.46}, "O7": {"Vzz_1e21_V_per_m2": 13.8, "asymmetry": 0.43, "isotope": "17O", "quadrupole_coupling_size_MHz": 8.54, "highest_NQR_line_MHz": 2.48}, "O8": {"Vzz_1e21_V_per_m2": 7.63, "asymmetry": 0.27, "isotope": "17O", "quadrupole_coupling_size_MHz": 4.72, "highest_NQR_line_MHz": 1.4}, "O9": {"Vzz_1e21_V_per_m2": 8.87, "asymmetry": 0.13, "isotope": "17O", "quadrupole_coupling_size_MHz": 5.49, "highest_NQR_line_MHz": 1.64}, "O10": {"Vzz_1e21_V_per_m2": 8.77, "asymmetry": 0.09, "isotope": "17O", "quadrupole_coupling_size_MHz": 5.43, "highest_NQR_line_MHz": 1.63}, "O11": {"Vzz_1e21_V_per_m2": 8.61, "asymmetry": 0.22, "isotope": "17O", "quadrupole_coupling_size_MHz": 5.33, "highest_NQR_line_MHz": 1.58}, "O12": {"Vzz_1e21_V_per_m2": 13.9, "asymmetry": 0.38, "isotope": "17O", "quadrupole_coupling_size_MHz": 8.59, "highest_NQR_line_MHz": 2.51}}}, "ground_state": {"method": "r²SCAN+U", "program": "dft", "energy_above_hull_meV_per_atom": 0, "magnetic_order": "antiferromagnetic"}, "notes_on_the_results": {"notes": ["By Löwdin's projections, Mn's d orbitals hold 5.17 electrons, and dxy + dx²−y² − (dxz + dyz)/2 − dz² is +0.01, with z along the axis of Vzz. These counts move charge from anions to cations, so they compare only between sites with like neighbours, and to about 0.03 electron. A positive imbalance makes Vzz more positive, but uneven p orbitals, which aren't counted, often outweigh it.", "Where the asymmetry is near 1, Vzz's sign and axis say little."]}, "run_times": {"this_property": ["r²SCAN+U single point with electric field gradients (76 atoms, 45 k-points, spin-polarised): 5.7 min on 16 vCPUs (AMD EPYC).", "r²SCAN+U single point (76 atoms, 45 k-points, spin-polarised): 9.8 min on 16 vCPUs (Intel Xeon).", "Together these used 4.1 vCPU-hours."]}}